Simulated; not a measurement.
{"formula": "Dy2ZnS4", "space_group": "Pnma", "property": "effective masses", "method": {"name": "r²SCAN without spin–orbit coupling or phonons, as the bare bands' conductivity masses, averaged over each edge's carriers at 300 K", "program": "Our DFT code and BoltzTraP2 26.3.1", "known_error": "We have no test with 4f electrons in the core, and in our tests against HSE06 with spin–orbit coupling, r²SCAN's mean masses were 8% off for the electrons of 12 semiconductors and 13% off for the holes of nine, which were mostly too light."}, "notes": ["A carrier's mass is the harmonic mean over directions.", "The distance to the next band is the least at one k-point, among the states within 0.1 eV of the edge.", "Real 4f levels, which are left out, can lie within the gap, and then take the place of a band edge.", "The remaining notes are on the crystal's structure and ground state.", "Dy is calculated as trivalent, with its 4f electrons held in the core, so their moment and levels are left out. Its PAW file is pslibrary's, regenerated with an added f projector that was set by agreement with VASP.", "The gap in r²SCAN is usually too narrow, but the 4f levels that are left out, above all Pr's and Tb's, can really lie inside a wide gap, and make the real one narrower still."], "caution": "The crystal's structure or ground state is in some doubt; see the notes after the results.", "structure": {"cell": {"a": 13.49, "b": 7.879, "c": 6.301}, "sites": [["Dy", "4a", 0, 0, 0], ["Dy", "4c", 0.2336, 0.25, 0.4939], ["Zn", "4c", 0.4081, 0.25, 0.911], ["S", "4c", 0.069, 0.25, 0.7419], ["S", "4c", 0.4098, 0.25, 0.2731], ["S", "8d", 0.1681, 0.5154, 0.2454]], "relaxed_in": "r²SCAN", "starting_structure": "a calculated one from the Materials Project"}, "values": {"electron_mass_mₑ": 0.67, "electron_masses_by_direction_mₑ": {"along b": 0.35, "along a": 0.92, "along c": 2.0}, "electron_density_of_states_mass_mₑ": 0.95, "effective_density_of_conduction_states_at_300_K_per_cm3": 2.3e+19, "conduction_bottom_at": "Γ", "distance_to_the_next_conduction_band_eV": 0.0, "hole_mass_mₑ": 0.85, "hole_masses_by_direction_mₑ": {"along a": 0.62, "along b": 1.0, "along c": 1.1}, "hole_density_of_states_mass_mₑ": 0.94, "effective_density_of_valence_states_at_300_K_per_cm3": 2.3e+19, "valence_top_at": "Γ", "distance_to_the_next_valence_band_eV": 0.01}, "ground_state": {"method": "r²SCAN", "program": "our DFT code", "energy_above_hull_meV_per_atom": 19, "magnetic_order_without_4f_moments": "none"}, "notes_on_the_results": {"notes": ["The remaining notes are on the crystal's structure and ground state.", "Learned potentials relaxed some other structures of this formula and put them higher, and DFT didn't calculate them, so one may still be lower."]}, "run_times": {"this_property": ["Our DFT code, r²SCAN single point with band energies, 6 runs (28 atoms, 18 k-points): from 13 s (bands at 24 k-points) to 1.9 min (bands at 253 k-points) on 16 vCPUs, summing to 5.3 min.", "BoltzTraP2, band interpolation and Boltzmann transport (28 atoms, 9 bands, 624 irreducible k-points): 9 s on 4 vCPUs (AMD EPYC).", "Together these used 85 vCPU-minutes."]}}